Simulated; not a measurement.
{"formula": "Ca4SiN4", "space_group": "P2_1/c", "property": "point defect", "of": {"defect": "N vacancy", "site": ["N", "4e", 0.3984, 0.5306, 0.6047]}, "method": {"name": "DD-RSH-CAM supercell at one k-point, with the atoms held where r²SCAN left them after a search in PBEsol, and corrected for its size", "program": "VASP 6.6.1, with our DFT code for the band gap and the permittivities, and pydefect 0.10.1 for the correction", "known_error": "Seven anion vacancies' levels were 0.2 eV from measured ones on average."}, "notes": ["The remaining notes are on the crystal's structure and ground state.", "The gap in r²SCAN is typically 20 to 30% too narrow, by our tests."], "caution": "Some of these results are doubtful; see the notes after them.", "structure": {"cell": {"a": 9.138, "b": 5.958, "c": 10.952, "beta": 116.29}, "sites": [["Ca", "4e", 0.0459, 0.0805, 0.3787], ["Ca", "4e", 0.149, 0.0776, 0.154], ["Ca", "4e", 0.3548, 0.6514, 0.2317], ["Ca", "4e", 0.4194, 0.244, 0.4563], ["Si", "4e", 0.233, 0.6464, 0.4516], ["N", "4e", 0.0941, 0.7458, 0.5114], ["N", "4e", 0.1626, 0.0684, 0.8256], ["N", "4e", 0.3001, 0.621, 0.8885], ["N", "4e", 0.3984, 0.5306, 0.6047]], "relaxed_in": "r²SCAN", "starting_structure": "a measured one from the Crystallography Open Database"}, "values": {"host_band_gap_eV": 2.93, "stable_charges": [3, 2, 1, 0], "further_charges_may_be_stable": true, "transition_levels": [{"charges": "+3/+2", "above_valence_band_eV": 0.63, "below_conduction_band_eV": 2.29}, {"charges": "+2/+1", "above_valence_band_eV": 1.48, "below_conduction_band_eV": 1.45}, {"charges": "+1/0", "above_valence_band_eV": null, "below_conduction_band_eV": null}]}, "ground_state": {"method": "r²SCAN", "program": "our DFT code", "energy_above_hull_meV_per_atom": 0, "magnetic_order": "none"}, "notes_on_the_results": {"notes": ["Charges from +3 to +1 were calculated, in a supercell of 72 atoms whose images lie 10.9 Å apart. There, at one mean-value k-point, away from Γ, VASP relaxed seven defect structures with PBEsol, and then, with r²SCAN, the best at each charge that the defect held. A relaxation stops, often at its first step in the second functional, once it is predicted to gain under 4 meV more in the first or 8 meV in the second, and that gain is counted. One that runs out of steps may have up to 50 meV left. The size correction (after Kumagai and Oba) uses a static permittivity of 13.2 to 17.7 by axis. Of three sites it is on the one that is lowest at a charge of +3, by 0.03 and 0.04 eV in PBEsol. Its other charges were started only there, and on another site its levels may differ. Of the four sites that N has, only three were calculated.", "VASP then ran DD-RSH-CAM on three of the defect's structures and on the perfect cell, with the atoms held. Those are the states that were stable in r²SCAN or might become so, and the hybrid hasn't tested any other charge. The valence-band top is the perfect cell's highest level, moved by r²SCAN's step from its k-point to the true top, and the gap of 2.9 eV is DD-RSH-CAM's by our DFT code. DD-RSH-CAM's share of exact exchange falls from 100% at short range to 19% at long range, which is the inverse of the crystal's electronic permittivity, and is half way between at 0.4 Å.", "As the Fermi level rises through the gap, the defect's charge seems to go from +3 to +2, then +1, then 0. (+3/+2) lies 0.63 eV above the valence-band top and 2.29 eV below the conduction-band bottom. (+2/+1) lies 1.48 eV above the valence-band top and 1.45 eV below the conduction-band bottom. (+1/0) isn't settled: at a charge of 0, its electron might trap itself in so polar a crystal, and no distortion that would trap it was calculated. It isn't known whether the defect can turn negative.", "Counting from the valence-band top, the study from r²SCAN's energies, in HSE06's gap of 2.5 eV, has (+3/+2) at 0.35 eV; (+2/+1) at 1.18 eV; (+1/0) not settled. That puts (+3/+2) 2.11 eV and (+2/+1) 1.28 eV below HSE06's conduction-band bottom.", "At a charge of +3, its nearest Si (at first 1.82 Å away) moves about 0.4 Å outwards. At a charge of +2, with one unpaired electron and 61% of the atoms' spin on four N and three Ca, its nearest Si (at first 1.82 Å away) moves about 0.35 Å outwards. At a charge of +1, its nearest Si (at first 1.82 Å away) moves about 0.15 Å outwards.", "The study in r²SCAN has these doubts, which the hybrid hasn't tested. A separate search, for the crystal's doping limits, found this defect lower, with a formation energy at the valence-band top of 3.59 eV at a charge of −1, though perhaps on another site. So a stable charge or a level may be missing or wrong here.", "In the study in r²SCAN, the last hole at a charge of +3 is bound hardly more deeply, if at all, than one that traps itself in the perfect crystal, which gains 0.31 eV with its self-interaction avoided. So it may belong or pass to the host, and that charge may not be stable.", "The remaining notes are on the crystal's structure and ground state.", "Learned potentials relaxed some other structures of this formula and put them higher, and DFT didn't calculate them, so one may still be lower."]}, "run_times": {"this_property": ["Our DFT code, r²SCAN DFPT permittivity and Born charges with their ground state (36 atoms, 36 k-points, further k-points of its own for the field's response): 74 s on 16 vCPUs (AMD EPYC).", "Our DFT code, RPA@r²SCAN dielectric matrix at one q-point with its ground state (36 atoms, 2 k-points, 2,230 empty bands, 100 eV screening cutoff): 84 s on 16 vCPUs (AMD EPYC).", "Our DFT code, DD-RSH-CAM single point (36 atoms, 24 k-points): 4.0 min on 32 vCPUs (Intel Xeon).", "Our DFT code, r²SCAN single point (36 atoms, 24 k-points): 13 s on 4 vCPUs (Intel Xeon 6975P-C).", "Our DFT code, HSE06 single point (36 atoms, 24 k-points): 2.1 min on 32 vCPUs (AMD EPYC).", "Our DFT code, r²SCAN single point with band energies (36 atoms, 50 k-points, bands at 4 k-points): 9 s on 16 vCPUs (AMD EPYC).", "Our DFT code, r²SCAN DFPT Γ-point phonons, permittivity and Born charges with their ground state (36 atoms, 36 k-points, further k-points of its own for the field's response): 1.9 min on 16 vCPUs (AMD EPYC).", "pydefect, finite-size charge corrections, 13 runs: 2 to 4 s each on 4 vCPUs, summing to 30 s.", "Its runs, timed or not, include those on the perfect crystal, and the semilocal search for the defect's structures."]}}